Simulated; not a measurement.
{"formula": "Ag5Au2Al", "space_group": "Pbam", "property": "orbital make-up of the electronic states", "method": {"name": "r²SCAN, with Löwdin's projections of the states", "program": "our DFT code", "known_error": "In our tests on 61 crystals, our DFT code and VASP agreed within 0.05 eV on a centre and 1 point on a share nine times in ten, but another choice of orbitals often changes a share by 10 to 60% of itself, and typically moves a centre by 0.1 eV, or by 0.3 for an early metal's d and 0.7 for a metal's p."}, "notes": ["Our DFT code projects the states on free atoms' orbitals, made orthogonal by Löwdin's method, and our own script averages over energy, so counts and shares are approximate.", "A shell's centre is the mean energy of the middle 80% of its filled states, over all its element's atoms, and its marks are the means around their 10% and 90% points. Its count includes its share of the bonds, so a formally empty shell has one too.", "Energies are from the Fermi level, and states are counted down to −12 eV, or −17 for Al 3p. A shell may have gaps between its marks, so its centre is a mean and needn't be a level. Weight in a distant band can pull a mark far out, and the centre too.", "Densities of states are of both spins, and are converged to about 5%, except beside narrow peaks and in dips. Those at the Fermi level are averaged over about 0.1 eV, so beside a steep edge they take in its tail.", "These states are calculated without spin–orbit coupling, which would split Au 5d."], "caution": "Some of these results are doubtful; see the notes after them.", "structure": {"cell": {"a": 5.823, "b": 11.634, "c": 4.017}, "sites": [["Ag", "2a", 0, 0, 0], ["Ag", "4g", 0.0335, 0.2533, 0], ["Ag", "4h", 0.2192, 0.8694, 0.5], ["Au", "4h", 0.2143, 0.6136, 0.5], ["Al", "2c", 0, 0.5, 0]], "relaxed_in": "r²SCAN", "starting_structure": "a calculated one from the Alexandria database"}, "values": {"filled_shells": {"Ag 4d": {"electrons_per_atom": 9.9, "centre_eV": -4.88, "lower_mark_eV": -6.4, "upper_mark_eV": -3.4}, "Au 5d": {"electrons_per_atom": 9.7, "centre_eV": -4.82, "lower_mark_eV": -6.4, "upper_mark_eV": -3.2}, "Al 3p": {"electrons_per_atom": 2.6, "centre_eV": -3.95, "lower_mark_eV": -7.1, "upper_mark_eV": -0.5}}, "states_at_the_fermi_level_per_eV_per_atom": 0.25, "mean_states_per_eV_per_atom_in_ranges_from_the_fermi_level": {"−1.5 to 0 eV": 0.27, "−0.3 to 0 eV": 0.28, "0 to 0.3 eV": 0.24, "0 to 1.5 eV": 0.26}, "shares_at_the_fermi_level_percent": {"Al 3p": 22, "Ag 4d": 11, "Au 5d": 7, "the rest": 60}, "states_at_the_fermi_level_per_eV_per_atom_of_its_element": {"Ag 4d": 0.042, "Au 5d": 0.074, "Al 3p": 0.45}}, "ground_state": {"method": "r²SCAN", "program": "our DFT code", "energy_above_hull_meV_per_atom": 32, "magnetic_order": "none"}, "notes_on_the_results": {"notes": ["Within 1.5 eV of the Fermi level the density of states, per eV and atom and averaged over about 0.1 eV, is highest (0.30) at −0.95 eV. Within 1.5 eV of the Fermi level it is lowest (0.24) at −0.60 eV.", "The rest of the states lies in shells that aren't named, such as most elements' outer s, or in no orbital, as between the atoms. At the Fermi level it is so large that the named shells are a poor description. Most metals' empty p shells aren't projected on, so their neighbours' counts and shares take in part of that weight."]}, "run_times": {"this_property": ["Our DFT code, r²SCAN single point with density of states (16 atoms, 162 k-points, 1,056-point k-mesh for the density of states): 92 s on 16 vCPUs (Intel Xeon)."]}}